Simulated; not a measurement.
{"material": "amorphous Sc₀.₈Si₀.₂O₀.₉₇N₀.₄₂ on GaN", "family": "amorphous insulators on GaN and silicon carbide", "design": {"channel": "GaN", "host": "Sc", "guest": "Si", "share": 0.2, "nitrogen": 0.3}, "what": "one periodic stack of amorphous Sc₀.₈Si₀.₂O₀.₉₇N₀.₄₂ and GaN(0001), with two interfaces", "formula": "Ga120Sc40H18N144O53Si10", "method": "Quenched from the melt with the learned potential PET-MAD, and partly relaxed in r²SCAN with the channel's inner planes held. The barriers use this stack's line-up, HSE06 edges for the channel, and dielectric-dependent PBE0 edges for the vibrating glass. The channel is two mirrored halves, whose backs are capped with hydrogen and face each other across a gap.", "check_against_measurements": {"summary": "Barriers for holes were compared with 18 photoemission values from three groups, mostly of simple oxides on GaN. A change of insulator within one group's values was 0.63 eV off, against 1.03 eV for predicting no change, but among the metal oxides alone it was hardly better than predicting no change. Barriers for electrons failed the same check (1.6 eV off, no better than no change), and oxynitrides, the interface's own dipole and the other properties are unchecked.", "properties": {"barrier for holes": {"bar": "missed, with an error in a change of 0.63 eV, where 0.5 was allowed and predicting no change gives 1.03", "least_change_taken_as_resolved": "0.65 eV"}}, "failed": {"barrier for electrons": "an error in a change of 1.63 eV, against a bar of 0.50 and 1.60 for predicting no change"}}, "known_limit": "Against 12 measured cases on GaN and SiC, ten of this method's conduction edges were within about 0.8 eV, as often high as low. MgO's was about 3 eV too low, and that of an oxide of Al and Ti 1.5 eV too high. So a change in the barrier for electrons between insulators was no better than predicting none.", "caveats": ["By our own rule, a cell is partly crystallised if its cations' strongest Bragg peak is over half a perfect crystal's. Glassy ones have 0.15 to 0.4 of it, and some lie between.", "The hybrid's gaps of these glasses can miss those of real films by about 2 eV either way. Silica's is 9.9 eV against a measured 8.9 (Afanas'ev and Stesmans, 2000), and MgO's barriers on GaN are 2.3 eV for holes and 0.1 for electrons, against a measured 1.2 and 2.8 (Supardan and colleagues, 2019)."], "quench_ps": 13.8, "partly_crystallised": false, "strongest_bragg_peak_of_the_cations": 0.222, "barriers_ev": {"electrons": 1.2, "holes": 0.364}, "r2scan_gap_at_one_k_point_ev": 2.005, "largest_force_left_ev_angstrom": 0.079, "structure_from_learned_potential": {"lattice_angstrom": [[9.567, 5.524, 0.0], [-9.567, 5.524, 0.0], [0.0, 0.0, 46.56]], "sites_fractional": [["Ga", 0.0021, 0.5015, 0.6014], ["Ga", 0.1688, 0.8385, 0.5974], ["Ga", 0.0007, 0.0072, 0.6046], ["Ga", 0.1725, 0.3404, 0.601], ["Ga", 0.3341, 0.6715, 0.6015], ["Ga", 0.3377, 0.1708, 0.6002], ["Ga", 0.5025, 0.5084, 0.6023], ["Ga", 0.6678, 0.8398, 0.6022], ["Ga", 0.5035, 0.0098, 0.6033], ["Ga", 0.6747, 0.3502, 0.6073], ["Ga", 0.8378, 0.6734, 0.6032], ["Ga", 0.8353, 0.1739, 0.6025], ["N", 0.1671, 0.6693, 0.5877], ["N", 0.3376, 0.0059, 0.5871], ["N", 0.1692, 0.1705, 0.5894], ["N", 0.3359, 0.5055, 0.5873], ["N", 0.5007, 0.8406, 0.5892], ["N", 0.5046, 0.3403, 0.5902], ["N", 0.6704, 0.6731, 0.5891], ["N", 0.8368, 0.0071, 0.5889], ["N", 0.6688, 0.1789, 0.5899], ["N", 0.8366, 0.5061, 0.5888], ["N", 0.0016, 0.8424, 0.5887], ["N", 0.0044, 0.3364, 0.5887], ["Ga", 0.1667, 0.6659, 0.546], ["Ga", 0.3351, 0.0012, 0.5457], ["Ga", 0.1662, 0.1664, 0.5469], ["Ga", 0.3338, 0.5005, 0.5462], ["Ga", 0.5003, 0.8346, 0.547], ["Ga", 0.5022, 0.335, 0.5474], ["Ga", 0.6672, 0.6676, 0.5471], ["Ga", 0.8342, 0.001, 0.5471], ["Ga", 0.6668, 0.169, 0.5477], ["Ga", 0.8328, 0.5001, 0.5472], ["Ga", 0.9987, 0.8344, 0.5466], ["Ga", 0.0001, 0.3333, 0.5466], ["N", 0.0, 0.5, 0.5331], ["N", 0.1667, 0.8333, 0.5331], ["N", 0.0, 0.0, 0.5331], ["N", 0.1667, 0.3333, 0.5331], ["N", 0.3333, 0.6667, 0.5331], ["N", 0.3333, 0.1667, 0.5331], ["N", 0.5, 0.5, 0.5331], ["N", 0.6667, 0.8333, 0.5331], ["N", 0.5, 0.0, 0.5331], ["N", 0.6667, 0.3333, 0.5331], ["N", 0.8333, 0.6667, 0.5331], ["N", 0.8333, 0.1667, 0.5331], ["Ga", 0.0, 0.5, 0.491], ["Ga", 0.1667, 0.8333, 0.491], ["Ga", 0.0, 0.0, 0.491], ["Ga", 0.1667, 0.3333, 0.491], ["Ga", 0.3333, 0.6667, 0.491], ["Ga", 0.3333, 0.1667, 0.491], ["Ga", 0.5, 0.5, 0.491], ["Ga", 0.6667, 0.8333, 0.491], ["Ga", 0.5, 0.0, 0.491], ["Ga", 0.6667, 0.3333, 0.491], ["Ga", 0.8333, 0.6667, 0.491], ["Ga", 0.8333, 0.1667, 0.491], ["N", 0.1667, 0.6667, 0.4773], ["N", 0.3333, 1.0, 0.4773], ["N", 0.1667, 0.1667, 0.4773], ["N", 0.3333, 0.5, 0.4773], ["N", 0.5, 0.8333, 0.4773], ["N", 0.5, 0.3333, 0.4773], ["N", 0.6667, 0.6667, 0.4773], ["N", 0.8333, 1.0, 0.4773], ["N", 0.6667, 0.1667, 0.4773], ["N", 0.8333, 0.5, 0.4773], ["N", 0.0, 0.8333, 0.4773], ["N", 1.0, 0.3333, 0.4773], ["Ga", 0.1667, 0.6667, 0.4353], ["Ga", 0.3333, 1.0, 0.4353], ["Ga", 0.1667, 0.1667, 0.4353], ["Ga", 0.3333, 0.5, 0.4353], ["Ga", 0.5, 0.8333, 0.4353], ["Ga", 0.5, 0.3333, 0.4353], ["Ga", 0.6667, 0.6667, 0.4353], ["Ga", 0.8333, 1.0, 0.4353], ["Ga", 0.6667, 0.1667, 0.4353], ["Ga", 0.8333, 0.5, 0.4353], ["Ga", 0.0, 0.8333, 0.4353], ["Ga", 1.0, 0.3333, 0.4353], ["N", 0.0, 0.5, 0.4215], ["N", 0.1667, 0.8333, 0.4215], ["N", 0.0, 0.0, 0.4215], ["N", 0.1667, 0.3333, 0.4215], ["N", 0.3333, 0.6667, 0.4215], ["N", 0.3333, 0.1667, 0.4215], ["N", 0.5, 0.5, 0.4215], ["N", 0.6667, 0.8333, 0.4215], ["N", 0.5, 0.0, 0.4215], ["N", 0.6667, 0.3333, 0.4215], ["N", 0.8333, 0.6667, 0.4215], ["N", 0.8333, 0.1667, 0.4215], ["Ga", 0.0, 0.5, 0.3795], ["Ga", 0.1667, 0.8333, 0.3795], ["Ga", 0.0, 0.0, 0.3795], ["Ga", 0.1667, 0.3333, 0.3795], ["Ga", 0.3333, 0.6667, 0.3795], ["Ga", 0.3333, 0.1667, 0.3795], ["Ga", 0.5, 0.5, 0.3795], ["Ga", 0.6667, 0.8333, 0.3795], ["Ga", 0.5, 0.0, 0.3795], ["Ga", 0.6667, 0.3333, 0.3795], ["Ga", 0.8333, 0.6667, 0.3795], ["Ga", 0.8333, 0.1667, 0.3795], ["N", 0.1667, 0.6667, 0.3657], ["N", 0.3333, 1.0, 0.3657], ["N", 0.1667, 0.1667, 0.3657], ["N", 0.3333, 0.5, 0.3657], ["N", 0.5, 0.8333, 0.3657], ["N", 0.5, 0.3333, 0.3657], ["N", 0.6667, 0.6667, 0.3657], ["N", 0.8333, 1.0, 0.3657], ["N", 0.6667, 0.1667, 0.3657], ["N", 0.8333, 0.5, 0.3657], ["N", 0.0, 0.8333, 0.3657], ["N", 1.0, 0.3333, 0.3657], ["H", 0.3333, 1.0, 0.3438], ["H", 0.1667, 0.1667, 0.3438], ["H", 0.3333, 0.5, 0.3438], ["H", 0.5, 0.8333, 0.3438], ["H", 0.6667, 0.6667, 0.3438], ["H", 0.6667, 0.1667, 0.3438], ["H", 0.8333, 0.5, 0.3438], ["H", 0.0, 0.8333, 0.3438], ["H", 1.0, 0.3333, 0.3438], ["Ga", 0.9983, 0.4953, 0.9977], ["Ga", 0.1591, 0.8239, 0.001], ["Ga", 0.9967, 0.9945, 0.0003], ["Ga", 0.1659, 0.3335, 0.001], ["Ga", 0.3327, 0.6683, 0.997], ["Ga", 0.3337, 0.1653, 1.0], ["Ga", 0.4973, 0.4983, 0.9993], ["Ga", 0.6664, 0.8344, 0.0028], ["Ga", 0.5067, 0.0002, 0.0037], ["Ga", 0.667, 0.334, 0.9992], ["Ga", 0.8294, 0.6611, 0.9991], ["Ga", 0.8337, 0.1661, 0.0008], ["N", 0.1635, 0.6613, 0.0135], ["N", 0.3318, 0.9942, 0.0126], ["N", 0.1651, 0.1639, 0.0133], ["N", 0.332, 0.5008, 0.0135], ["N", 0.4982, 0.83, 0.0148], ["N", 0.4992, 0.3319, 0.0139], ["N", 0.6661, 0.6659, 0.0134], ["N", 0.8344, 0.999, 0.0147], ["N", 0.6683, 0.1702, 0.0147], ["N", 0.8337, 0.4989, 0.0132], ["N", 0.9955, 0.8278, 0.0138], ["N", 0.9992, 0.332, 0.0141], ["Ga", 0.1664, 0.665, 0.0553], ["Ga", 0.3326, 0.9991, 0.0558], ["Ga", 0.1666, 0.1665, 0.0556], ["Ga", 0.3334, 0.5007, 0.0553], ["Ga", 0.4988, 0.8316, 0.0565], ["Ga", 0.5004, 0.3336, 0.0556], ["Ga", 0.6667, 0.6659, 0.0557], ["Ga", 0.8341, 0.0004, 0.0563], ["Ga", 0.6677, 0.1685, 0.0563], ["Ga", 0.834, 0.5, 0.0552], ["Ga", 0.9989, 0.8322, 0.0558], ["Ga", 0.0001, 0.3338, 0.0557], ["N", 0.0, 0.5, 0.0695], ["N", 0.1667, 0.8333, 0.0695], ["N", 0.0, 0.0, 0.0695], ["N", 0.1667, 0.3333, 0.0695], ["N", 0.3333, 0.6667, 0.0695], ["N", 0.3333, 0.1667, 0.0695], ["N", 0.5, 0.5, 0.0695], ["N", 0.6667, 0.8333, 0.0695], ["N", 0.5, 0.0, 0.0695], ["N", 0.6667, 0.3333, 0.0695], ["N", 0.8333, 0.6667, 0.0695], ["N", 0.8333, 0.1667, 0.0695], ["Ga", 0.0, 0.5, 0.1116], ["Ga", 0.1667, 0.8333, 0.1116], ["Ga", 0.0, 0.0, 0.1116], ["Ga", 0.1667, 0.3333, 0.1116], ["Ga", 0.3333, 0.6667, 0.1116], ["Ga", 0.3333, 0.1667, 0.1116], ["Ga", 0.5, 0.5, 0.1116], ["Ga", 0.6667, 0.8333, 0.1116], ["Ga", 0.5, 0.0, 0.1116], ["Ga", 0.6667, 0.3333, 0.1116], ["Ga", 0.8333, 0.6667, 0.1116], ["Ga", 0.8333, 0.1667, 0.1116], ["N", 0.1667, 0.6667, 0.1253], ["N", 0.3333, 1.0, 0.1253], ["N", 0.1667, 0.1667, 0.1253], ["N", 0.3333, 0.5, 0.1253], ["N", 0.5, 0.8333, 0.1253], ["N", 0.5, 0.3333, 0.1253], ["N", 0.6667, 0.6667, 0.1253], ["N", 0.8333, 1.0, 0.1253], ["N", 0.6667, 0.1667, 0.1253], ["N", 0.8333, 0.5, 0.1253], ["N", 0.0, 0.8333, 0.1253], ["N", 1.0, 0.3333, 0.1253], ["Ga", 0.1667, 0.6667, 0.1673], ["Ga", 0.3333, 1.0, 0.1673], ["Ga", 0.1667, 0.1667, 0.1673], ["Ga", 0.3333, 0.5, 0.1673], ["Ga", 0.5, 0.8333, 0.1673], ["Ga", 0.5, 0.3333, 0.1673], ["Ga", 0.6667, 0.6667, 0.1673], ["Ga", 0.8333, 1.0, 0.1673], ["Ga", 0.6667, 0.1667, 0.1673], ["Ga", 0.8333, 0.5, 0.1673], ["Ga", 0.0, 0.8333, 0.1673], ["Ga", 1.0, 0.3333, 0.1673], ["N", 0.0, 0.5, 0.1811], ["N", 0.1667, 0.8333, 0.1811], ["N", 0.0, 0.0, 0.1811], ["N", 0.1667, 0.3333, 0.1811], ["N", 0.3333, 0.6667, 0.1811], ["N", 0.3333, 0.1667, 0.1811], ["N", 0.5, 0.5, 0.1811], ["N", 0.6667, 0.8333, 0.1811], ["N", 0.5, 0.0, 0.1811], ["N", 0.6667, 0.3333, 0.1811], ["N", 0.8333, 0.6667, 0.1811], ["N", 0.8333, 0.1667, 0.1811], ["Ga", 0.0, 0.5, 0.2231], ["Ga", 0.1667, 0.8333, 0.2231], ["Ga", 0.0, 0.0, 0.2231], ["Ga", 0.1667, 0.3333, 0.2231], ["Ga", 0.3333, 0.6667, 0.2231], ["Ga", 0.3333, 0.1667, 0.2231], ["Ga", 0.5, 0.5, 0.2231], ["Ga", 0.6667, 0.8333, 0.2231], ["Ga", 0.5, 0.0, 0.2231], ["Ga", 0.6667, 0.3333, 0.2231], ["Ga", 0.8333, 0.6667, 0.2231], ["Ga", 0.8333, 0.1667, 0.2231], ["N", 0.1667, 0.6667, 0.2369], ["N", 0.3333, 1.0, 0.2369], ["N", 0.1667, 0.1667, 0.2369], ["N", 0.3333, 0.5, 0.2369], ["N", 0.5, 0.8333, 0.2369], ["N", 0.5, 0.3333, 0.2369], ["N", 0.6667, 0.6667, 0.2369], ["N", 0.8333, 1.0, 0.2369], ["N", 0.6667, 0.1667, 0.2369], ["N", 0.8333, 0.5, 0.2369], ["N", 0.0, 0.8333, 0.2369], ["N", 1.0, 0.3333, 0.2369], ["H", 0.3333, 1.0, 0.2588], ["H", 0.1667, 0.1667, 0.2588], ["H", 0.3333, 0.5, 0.2588], ["H", 0.5, 0.8333, 0.2588], ["H", 0.6667, 0.6667, 0.2588], ["H", 0.6667, 0.1667, 0.2588], ["H", 0.8333, 0.5, 0.2588], ["H", 0.0, 0.8333, 0.2588], ["H", 1.0, 0.3333, 0.2588], ["Sc", 0.0513, 0.1317, 0.7716], ["O", 0.4439, 0.6739, 0.8553], ["Sc", 0.5268, 0.8264, 0.8252], ["N", 0.3382, 0.1403, 0.868], ["O", 0.4187, 0.6568, 0.7923], ["O", 0.3128, 0.6344, 0.6403], ["Sc", 0.6165, 0.6774, 0.7775], ["Sc", 0.0486, 0.4524, 0.8775], ["N", 0.3881, 0.4161, 0.744], ["N", 0.9849, 0.6545, 0.9085], ["O", 0.5318, 0.0023, 0.9622], ["N", 0.896, 0.5592, 0.6907], ["O", 0.4526, 0.3018, 0.6975], ["O", 0.0057, 0.9792, 0.9605], ["O", 0.1931, 0.8703, 0.8614], ["Sc", 0.8437, 0.9769, 0.8923], ["Si", 0.3386, 0.513, 0.6526], ["O", 0.6912, 0.8429, 0.8024], ["Sc", 0.8701, 0.3458, 0.672], ["O", 0.7115, 0.139, 0.7635], ["N", 0.325, 0.6738, 0.9569], ["Sc", 0.4135, 0.3215, 0.783], ["O", 0.8229, 0.7001, 0.7627], ["O", 0.8846, 0.3414, 0.9042], ["O", 0.8113, 0.7943, 0.9069], ["N", 0.144, 0.3342, 0.8576], ["N", 0.9477, 0.1572, 0.8105], ["Sc", 0.6683, 0.0287, 0.6623], ["Sc", 0.6747, 0.4555, 0.829], ["Sc", 0.3458, 0.9772, 0.9486], ["N", 0.2293, 0.2913, 0.8006], ["Sc", 0.6497, 0.6755, 0.8716], ["O", 0.1531, 0.9936, 0.9094], ["N", 0.6847, 0.3912, 0.6489], ["Sc", 0.8354, 0.4694, 0.9322], ["Sc", 0.4257, 0.0561, 0.8331], ["O", 0.7491, 0.9685, 0.6946], ["O", 0.3324, 0.5116, 0.6875], ["Sc", 0.1831, 0.176, 0.6631], ["O", 0.6665, 0.3517, 0.9594], ["N", 0.5225, 0.4464, 0.8617], ["O", 0.3223, 0.1323, 0.6417], ["Sc", 0.5871, 0.1026, 0.8904], ["Sc", 0.8712, 0.9477, 0.825], ["O", 0.0807, 0.48, 0.8013], ["N", 0.485, 0.022, 0.6446], ["O", 0.3507, 0.1556, 0.7472], ["O", 0.5821, 0.4943, 0.7972], ["N", 0.5004, 0.5064, 0.9589], ["O", 0.9497, 0.8872, 0.6985], ["N", 0.9893, 0.4782, 0.9569], ["O", 0.0017, 0.9268, 0.7939], ["N", 0.6938, 0.6292, 0.6908], ["Sc", 0.6516, 0.6889, 0.9405], ["O", 0.8207, 0.6611, 0.9579], ["O", 0.0192, 0.6938, 0.7983], ["O", 0.4813, 0.5224, 0.6412], ["O", 0.5991, 0.2483, 0.8532], ["Sc", 0.2316, 0.468, 0.7772], ["N", 0.8599, 0.6875, 0.6435], ["O", 0.6682, 0.9958, 0.9137], ["Sc", 0.1556, 0.1684, 0.8804], ["Si", 0.9812, 0.7888, 0.7765], ["Sc", 0.678, 0.9675, 0.7351], ["Sc", 0.5163, 0.0865, 0.7702], ["Si", 0.4977, 0.2915, 0.8733], ["O", 0.9873, 0.2836, 0.694], ["O", 0.7989, 0.6507, 0.8476], ["Sc", 0.3531, 0.4801, 0.8758], ["Si", 0.7591, 0.5499, 0.6678], ["Si", 0.6737, 0.0041, 0.9496], ["N", 0.2272, 0.5663, 0.9003], ["O", 0.1517, 0.8184, 0.9594], ["N", 0.3359, 0.1534, 0.9591], ["N", 0.3835, 0.9556, 0.9066], ["O", 0.474, 0.1944, 0.801], ["N", 0.5118, 0.6426, 0.907], ["O", 0.211, 0.3521, 0.6419], ["O", 0.0808, 0.8268, 0.7478], ["O", 0.1913, 0.8461, 0.6378], ["O", 0.0008, 0.4982, 0.6411], ["Sc", 0.0323, 0.6711, 0.6586], ["O", 0.3052, 0.3232, 0.91], ["Sc", 0.8755, 0.7052, 0.7185], ["Si", 0.1072, 0.2678, 0.8246], ["O", 0.2408, 0.5794, 0.7417], ["Sc", 0.3351, 0.5125, 0.9382], ["Sc", 0.5085, 0.5819, 0.7125], ["O", 0.6802, 0.868, 0.6412], ["Sc", 0.1514, 0.6479, 0.9359], ["N", 0.4359, 0.9412, 0.7386], ["Sc", 0.2698, 0.9577, 0.7279], ["Sc", 0.973, 0.2908, 0.9384], ["Sc", 0.9552, 0.0765, 0.7078], ["Sc", 0.4209, 0.7618, 0.8932], ["O", 0.449, 0.9348, 0.8015], ["O", 0.682, 0.1888, 0.6888], ["N", 0.1778, 0.1972, 0.7088], ["N", 0.5676, 0.7512, 0.7402], ["Sc", 0.8075, 0.828, 0.6659], ["O", 0.8225, 0.1875, 0.6416], ["O", 0.0113, 0.1499, 0.9115], ["Si", 0.3209, 0.9828, 0.6522], ["N", 0.8157, 0.1451, 0.9609], ["Si", 0.3426, 0.2691, 0.7235], ["Si", 0.9865, 0.5455, 0.8125], ["Sc", 0.4904, 0.3309, 0.9411], ["Sc", 0.1592, 0.151, 0.9425], ["Sc", 0.9823, 0.8106, 0.9346], ["O", 0.0086, 0.0272, 0.6453], ["O", 0.8788, 0.0181, 0.7462], ["Sc", 0.3926, 0.7544, 0.7568], ["O", 0.5189, 0.9674, 0.8576], ["N", 0.0527, 0.3049, 0.7566], ["Sc", 0.5426, 0.2259, 0.6719], ["O", 0.6661, 0.8585, 0.9615], ["O", 0.2846, 0.9799, 0.6858], ["O", 0.1588, 0.3236, 0.9599], ["O", 0.8274, 0.4216, 0.8057], ["O", 0.01, 0.5667, 0.8473], ["Sc", 0.1575, 0.3924, 0.7176], ["Si", 0.2678, 0.984, 0.8871], ["Sc", 0.892, 0.2792, 0.7824], ["O", 0.7176, 0.8785, 0.8581], ["O", 0.5654, 0.2842, 0.9047], ["O", 0.9914, 0.0089, 0.8613], ["Sc", 0.9894, 0.7207, 0.868]]}, "structure_after_r2scan": {"lattice_angstrom": [[9.567, 5.524, 0.0], [-9.567, 5.524, 0.0], [0.0, 0.0, 46.56]], "sites_fractional": [["Ga", 0.0001, 0.5008, 0.6016], ["Ga", 0.1686, 0.839, 0.5981], ["Ga", 0.9972, 0.0041, 0.6033], ["Ga", 0.171, 0.3405, 0.6008], ["Ga", 0.3328, 0.671, 0.6017], ["Ga", 0.3368, 0.1705, 0.6004], ["Ga", 0.5014, 0.5077, 0.6025], ["Ga", 0.6666, 0.8395, 0.6034], ["Ga", 0.5037, 0.01, 0.6038], ["Ga", 0.673, 0.3489, 0.6079], ["Ga", 0.8374, 0.6725, 0.6035], ["Ga", 0.8333, 0.1727, 0.603], ["N", 0.1661, 0.6696, 0.588], ["N", 0.3369, 0.0057, 0.5873], ["N", 0.168, 0.1703, 0.5894], ["N", 0.3351, 0.5055, 0.5873], ["N", 0.4999, 0.8399, 0.5895], ["N", 0.5034, 0.3399, 0.5903], ["N", 0.6694, 0.6731, 0.5895], ["N", 0.8338, 0.0061, 0.5888], ["N", 0.6681, 0.1786, 0.59], ["N", 0.8347, 0.5048, 0.5889], ["N", 0.0015, 0.841, 0.5884], ["N", 0.0026, 0.3357, 0.5888], ["Ga", 0.1665, 0.666, 0.5463], ["Ga", 0.3351, 0.001, 0.5459], ["Ga", 0.1662, 0.1665, 0.5469], ["Ga", 0.334, 0.5008, 0.5462], ["Ga", 0.5004, 0.8346, 0.5474], ["Ga", 0.5022, 0.335, 0.5476], ["Ga", 0.6673, 0.6679, 0.5474], ["Ga", 0.8332, 0.0009, 0.5472], ["Ga", 0.6667, 0.1691, 0.548], ["Ga", 0.8323, 0.4998, 0.5474], ["Ga", 0.9989, 0.834, 0.5466], ["Ga", 0.9998, 0.3331, 0.5468], ["N", 0.0, 0.5, 0.5331], ["N", 0.1667, 0.8333, 0.5331], ["N", 0.0, 0.0, 0.5331], ["N", 0.1667, 0.3333, 0.5331], ["N", 0.3333, 0.6667, 0.5331], ["N", 0.3333, 0.1667, 0.5331], ["N", 0.5, 0.5, 0.5331], ["N", 0.6667, 0.8333, 0.5331], ["N", 0.5, 0.0, 0.5331], ["N", 0.6667, 0.3333, 0.5331], ["N", 0.8333, 0.6667, 0.5331], ["N", 0.8333, 0.1667, 0.5331], ["Ga", 0.0, 0.5, 0.491], ["Ga", 0.1667, 0.8333, 0.491], ["Ga", 0.0, 0.0, 0.491], ["Ga", 0.1667, 0.3333, 0.491], ["Ga", 0.3333, 0.6667, 0.491], ["Ga", 0.3333, 0.1667, 0.491], ["Ga", 0.5, 0.5, 0.491], ["Ga", 0.6667, 0.8333, 0.491], ["Ga", 0.5, 0.0, 0.491], ["Ga", 0.6667, 0.3333, 0.491], ["Ga", 0.8333, 0.6667, 0.491], ["Ga", 0.8333, 0.1667, 0.491], ["N", 0.1667, 0.6667, 0.4773], ["N", 0.3333, 1.0, 0.4773], ["N", 0.1667, 0.1667, 0.4773], ["N", 0.3333, 0.5, 0.4773], ["N", 0.5, 0.8333, 0.4773], ["N", 0.5, 0.3333, 0.4773], ["N", 0.6667, 0.6667, 0.4773], ["N", 0.8333, 1.0, 0.4773], ["N", 0.6667, 0.1667, 0.4773], ["N", 0.8333, 0.5, 0.4773], ["N", 0.0, 0.8333, 0.4773], ["N", 1.0, 0.3333, 0.4773], ["Ga", 0.1667, 0.6667, 0.4353], ["Ga", 0.3333, 1.0, 0.4353], ["Ga", 0.1667, 0.1667, 0.4353], ["Ga", 0.3333, 0.5, 0.4353], ["Ga", 0.5, 0.8333, 0.4353], ["Ga", 0.5, 0.3333, 0.4353], ["Ga", 0.6667, 0.6667, 0.4353], ["Ga", 0.8333, 1.0, 0.4353], ["Ga", 0.6667, 0.1667, 0.4353], ["Ga", 0.8333, 0.5, 0.4353], ["Ga", 0.0, 0.8333, 0.4353], ["Ga", 1.0, 0.3333, 0.4353], ["N", 0.0, 0.5, 0.4215], ["N", 0.1667, 0.8333, 0.4215], ["N", 0.0, 0.0, 0.4215], ["N", 0.1667, 0.3333, 0.4215], ["N", 0.3333, 0.6667, 0.4215], ["N", 0.3333, 0.1667, 0.4215], ["N", 0.5, 0.5, 0.4215], ["N", 0.6667, 0.8333, 0.4215], ["N", 0.5, 0.0, 0.4215], ["N", 0.6667, 0.3333, 0.4215], ["N", 0.8333, 0.6667, 0.4215], ["N", 0.8333, 0.1667, 0.4215], ["Ga", 0.0, 0.5, 0.3795], ["Ga", 0.1667, 0.8333, 0.3795], ["Ga", 0.0, 0.0, 0.3795], ["Ga", 0.1667, 0.3333, 0.3795], ["Ga", 0.3333, 0.6667, 0.3795], ["Ga", 0.3333, 0.1667, 0.3795], ["Ga", 0.5, 0.5, 0.3795], ["Ga", 0.6667, 0.8333, 0.3795], ["Ga", 0.5, 0.0, 0.3795], ["Ga", 0.6667, 0.3333, 0.3795], ["Ga", 0.8333, 0.6667, 0.3795], ["Ga", 0.8333, 0.1667, 0.3795], ["N", 0.1667, 0.6667, 0.3657], ["N", 0.3333, 1.0, 0.3657], ["N", 0.1667, 0.1667, 0.3657], ["N", 0.3333, 0.5, 0.3657], ["N", 0.5, 0.8333, 0.3657], ["N", 0.5, 0.3333, 0.3657], ["N", 0.6667, 0.6667, 0.3657], ["N", 0.8333, 1.0, 0.3657], ["N", 0.6667, 0.1667, 0.3657], ["N", 0.8333, 0.5, 0.3657], ["N", 0.0, 0.8333, 0.3657], ["N", 1.0, 0.3333, 0.3657], ["H", 0.3333, 1.0, 0.3438], ["H", 0.1667, 0.1667, 0.3438], ["H", 0.3333, 0.5, 0.3438], ["H", 0.5, 0.8333, 0.3438], ["H", 0.6667, 0.6667, 0.3438], ["H", 0.6667, 0.1667, 0.3438], ["H", 0.8333, 0.5, 0.3438], ["H", 0.0, 0.8333, 0.3438], ["H", 1.0, 0.3333, 0.3438], ["Ga", 0.9982, 0.4913, 0.9972], ["Ga", 0.158, 0.8194, 0.0009], ["Ga", 0.9968, 0.9908, 0.0002], ["Ga", 0.1657, 0.3291, 0.0009], ["Ga", 0.3319, 0.6636, 0.9971], ["Ga", 0.3344, 0.1617, 0.9998], ["Ga", 0.4968, 0.4939, 0.9991], ["Ga", 0.6662, 0.831, 0.003], ["Ga", 0.5067, 0.9971, 0.0034], ["Ga", 0.6672, 0.3319, 0.9987], ["Ga", 0.8294, 0.6586, 0.9994], ["Ga", 0.8328, 0.1621, 0.0006], ["N", 0.163, 0.6576, 0.0135], ["N", 0.3316, 0.9899, 0.0126], ["N", 0.1655, 0.1602, 0.0134], ["N", 0.3316, 0.4966, 0.0135], ["N", 0.4983, 0.8274, 0.0148], ["N", 0.4999, 0.3285, 0.0139], ["N", 0.6655, 0.6627, 0.0135], ["N", 0.8345, 0.9956, 0.0148], ["N", 0.668, 0.1675, 0.0145], ["N", 0.8339, 0.4959, 0.013], ["N", 0.9959, 0.8248, 0.014], ["N", 0.9991, 0.3279, 0.0139], ["Ga", 0.1661, 0.6645, 0.0551], ["Ga", 0.3326, 0.9986, 0.0556], ["Ga", 0.1665, 0.1662, 0.0555], ["Ga", 0.3333, 0.5001, 0.0552], ["Ga", 0.4987, 0.8313, 0.0563], ["Ga", 0.5005, 0.3332, 0.0554], ["Ga", 0.6666, 0.6655, 0.0556], ["Ga", 0.8341, 0.0001, 0.0562], ["Ga", 0.6676, 0.1683, 0.0561], ["Ga", 0.834, 0.4995, 0.055], ["Ga", 0.9991, 0.8319, 0.0558], ["Ga", 0.0002, 0.3335, 0.0555], ["N", 0.0, 0.5, 0.0695], ["N", 0.1667, 0.8333, 0.0695], ["N", 0.0, 0.0, 0.0695], ["N", 0.1667, 0.3333, 0.0695], ["N", 0.3333, 0.6667, 0.0695], ["N", 0.3333, 0.1667, 0.0695], ["N", 0.5, 0.5, 0.0695], ["N", 0.6667, 0.8333, 0.0695], ["N", 0.5, 0.0, 0.0695], ["N", 0.6667, 0.3333, 0.0695], ["N", 0.8333, 0.6667, 0.0695], ["N", 0.8333, 0.1667, 0.0695], ["Ga", 0.0, 0.5, 0.1116], ["Ga", 0.1667, 0.8333, 0.1116], ["Ga", 0.0, 0.0, 0.1116], ["Ga", 0.1667, 0.3333, 0.1116], ["Ga", 0.3333, 0.6667, 0.1116], ["Ga", 0.3333, 0.1667, 0.1116], ["Ga", 0.5, 0.5, 0.1116], ["Ga", 0.6667, 0.8333, 0.1116], ["Ga", 0.5, 0.0, 0.1116], ["Ga", 0.6667, 0.3333, 0.1116], ["Ga", 0.8333, 0.6667, 0.1116], ["Ga", 0.8333, 0.1667, 0.1116], ["N", 0.1667, 0.6667, 0.1253], ["N", 0.3333, 1.0, 0.1253], ["N", 0.1667, 0.1667, 0.1253], ["N", 0.3333, 0.5, 0.1253], ["N", 0.5, 0.8333, 0.1253], ["N", 0.5, 0.3333, 0.1253], ["N", 0.6667, 0.6667, 0.1253], ["N", 0.8333, 1.0, 0.1253], ["N", 0.6667, 0.1667, 0.1253], ["N", 0.8333, 0.5, 0.1253], ["N", 0.0, 0.8333, 0.1253], ["N", 1.0, 0.3333, 0.1253], ["Ga", 0.1667, 0.6667, 0.1673], ["Ga", 0.3333, 1.0, 0.1673], ["Ga", 0.1667, 0.1667, 0.1673], ["Ga", 0.3333, 0.5, 0.1673], ["Ga", 0.5, 0.8333, 0.1673], ["Ga", 0.5, 0.3333, 0.1673], ["Ga", 0.6667, 0.6667, 0.1673], ["Ga", 0.8333, 1.0, 0.1673], ["Ga", 0.6667, 0.1667, 0.1673], ["Ga", 0.8333, 0.5, 0.1673], ["Ga", 0.0, 0.8333, 0.1673], ["Ga", 1.0, 0.3333, 0.1673], ["N", 0.0, 0.5, 0.1811], ["N", 0.1667, 0.8333, 0.1811], ["N", 0.0, 0.0, 0.1811], ["N", 0.1667, 0.3333, 0.1811], ["N", 0.3333, 0.6667, 0.1811], ["N", 0.3333, 0.1667, 0.1811], ["N", 0.5, 0.5, 0.1811], ["N", 0.6667, 0.8333, 0.1811], ["N", 0.5, 0.0, 0.1811], ["N", 0.6667, 0.3333, 0.1811], ["N", 0.8333, 0.6667, 0.1811], ["N", 0.8333, 0.1667, 0.1811], ["Ga", 0.0, 0.5, 0.2231], ["Ga", 0.1667, 0.8333, 0.2231], ["Ga", 0.0, 0.0, 0.2231], ["Ga", 0.1667, 0.3333, 0.2231], ["Ga", 0.3333, 0.6667, 0.2231], ["Ga", 0.3333, 0.1667, 0.2231], ["Ga", 0.5, 0.5, 0.2231], ["Ga", 0.6667, 0.8333, 0.2231], ["Ga", 0.5, 0.0, 0.2231], ["Ga", 0.6667, 0.3333, 0.2231], ["Ga", 0.8333, 0.6667, 0.2231], ["Ga", 0.8333, 0.1667, 0.2231], ["N", 0.1667, 0.6667, 0.2369], ["N", 0.3333, 1.0, 0.2369], ["N", 0.1667, 0.1667, 0.2369], ["N", 0.3333, 0.5, 0.2369], ["N", 0.5, 0.8333, 0.2369], ["N", 0.5, 0.3333, 0.2369], ["N", 0.6667, 0.6667, 0.2369], ["N", 0.8333, 1.0, 0.2369], ["N", 0.6667, 0.1667, 0.2369], ["N", 0.8333, 0.5, 0.2369], ["N", 0.0, 0.8333, 0.2369], ["N", 1.0, 0.3333, 0.2369], ["H", 0.3333, 1.0, 0.2588], ["H", 0.1667, 0.1667, 0.2588], ["H", 0.3333, 0.5, 0.2588], ["H", 0.5, 0.8333, 0.2588], ["H", 0.6667, 0.6667, 0.2588], ["H", 0.6667, 0.1667, 0.2588], ["H", 0.8333, 0.5, 0.2588], ["H", 0.0, 0.8333, 0.2588], ["H", 1.0, 0.3333, 0.2588], ["Sc", 0.0505, 0.0922, 0.774], ["O", 0.4406, 0.6457, 0.855], ["Sc", 0.5196, 0.795, 0.8246], ["N", 0.3331, 0.1152, 0.868], ["O", 0.408, 0.6274, 0.792], ["O", 0.3104, 0.6341, 0.6405], ["Sc", 0.6023, 0.6414, 0.7773], ["Sc", 0.0491, 0.4305, 0.877], ["N", 0.3734, 0.4008, 0.7459], ["N", 0.9801, 0.641, 0.9082], ["O", 0.5297, 0.9945, 0.9619], ["N", 0.8966, 0.5588, 0.6905], ["O", 0.465, 0.3151, 0.702], ["O", 0.0068, 0.9718, 0.9608], ["O", 0.1882, 0.8486, 0.8609], ["Sc", 0.8386, 0.9611, 0.8921], ["Si", 0.3353, 0.5117, 0.6527], ["O", 0.6831, 0.8068, 0.8027], ["Sc", 0.866, 0.3464, 0.672], ["O", 0.7074, 0.0995, 0.7636], ["N", 0.322, 0.662, 0.9573], ["Sc", 0.4018, 0.2896, 0.7831], ["O", 0.8124, 0.6705, 0.7633], ["O", 0.8876, 0.3291, 0.9043], ["O", 0.8059, 0.781, 0.9076], ["N", 0.1395, 0.312, 0.8576], ["N", 0.9426, 0.1261, 0.8104], ["Sc", 0.6683, 0.0286, 0.6643], ["Sc", 0.6723, 0.4348, 0.8292], ["Sc", 0.3417, 0.9668, 0.9483], ["N", 0.2226, 0.2651, 0.8013], ["Sc", 0.6464, 0.6564, 0.8721], ["O", 0.1511, 0.9763, 0.9098], ["N", 0.6813, 0.3896, 0.6494], ["Sc", 0.836, 0.4532, 0.9311], ["Sc", 0.4107, 0.0223, 0.833], ["O", 0.7583, 0.9734, 0.6967], ["O", 0.3323, 0.5124, 0.6876], ["Sc", 0.1698, 0.1684, 0.6609], ["O", 0.6666, 0.3467, 0.9588], ["N", 0.5223, 0.4234, 0.8626], ["O", 0.32, 0.1334, 0.6417], ["Sc", 0.5733, 0.0742, 0.8899], ["Sc", 0.8624, 0.9151, 0.8257], ["O", 0.0672, 0.4351, 0.8011], ["N", 0.4873, 0.0249, 0.6448], ["O", 0.3151, 0.1343, 0.7464], ["O", 0.5727, 0.4602, 0.7973], ["N", 0.4978, 0.4945, 0.9589], ["O", 0.9587, 0.8901, 0.6986], ["N", 0.9906, 0.4685, 0.9566], ["O", 0.9937, 0.8891, 0.7962], ["N", 0.6972, 0.6304, 0.6906], ["Sc", 0.6492, 0.6793, 0.941], ["O", 0.8189, 0.6583, 0.9589], ["O", 0.0119, 0.6555, 0.7965], ["O", 0.4772, 0.5191, 0.6414], ["O", 0.5893, 0.2194, 0.8521], ["Sc", 0.2311, 0.4382, 0.776], ["N", 0.862, 0.6872, 0.6435], ["O", 0.6663, 0.9837, 0.9138], ["Sc", 0.1498, 0.1452, 0.8801], ["Si", 0.9702, 0.7547, 0.777], ["Sc", 0.6869, 0.9335, 0.7376], ["Sc", 0.5128, 0.0528, 0.7713], ["Si", 0.4926, 0.2649, 0.8728], ["O", 0.9833, 0.2865, 0.6943], ["O", 0.7957, 0.6329, 0.8471], ["Sc", 0.3519, 0.4557, 0.8759], ["Si", 0.7605, 0.5507, 0.6675], ["Si", 0.6714, 0.9951, 0.9495], ["N", 0.2238, 0.548, 0.9006], ["O", 0.1496, 0.8081, 0.9595], ["N", 0.3372, 0.1458, 0.9591], ["N", 0.3717, 0.9267, 0.9069], ["O", 0.4484, 0.15, 0.7996], ["N", 0.5089, 0.6255, 0.907], ["O", 0.2066, 0.3524, 0.6416], ["O", 0.0687, 0.8062, 0.7482], ["O", 0.1919, 0.8498, 0.6387], ["O", 0.9988, 0.4977, 0.6411], ["Sc", 0.0337, 0.6709, 0.659], ["O", 0.3031, 0.3041, 0.9101], ["Sc", 0.8748, 0.7056, 0.7188], ["Si", 0.0993, 0.2465, 0.8244], ["O", 0.2197, 0.5574, 0.7436], ["Sc", 0.3321, 0.5018, 0.9384], ["Sc", 0.5069, 0.557, 0.7114], ["O", 0.6801, 0.8694, 0.6423], ["Sc", 0.1521, 0.6389, 0.9351], ["N", 0.4116, 0.9153, 0.7401], ["Sc", 0.2555, 0.9411, 0.7281], ["Sc", 0.973, 0.2784, 0.9382], ["Sc", 0.9613, 0.0921, 0.7125], ["Sc", 0.4162, 0.741, 0.8914], ["O", 0.4463, 0.9041, 0.8019], ["O", 0.6797, 0.1907, 0.6894], ["N", 0.1805, 0.2028, 0.7042], ["N", 0.5574, 0.7212, 0.7402], ["Sc", 0.8172, 0.8362, 0.6666], ["O", 0.8189, 0.1847, 0.642], ["O", 0.0091, 0.1343, 0.9112], ["Si", 0.3239, 0.9865, 0.6527], ["N", 0.8139, 0.1365, 0.9608], ["Si", 0.3302, 0.2601, 0.7235], ["Si", 0.9773, 0.5081, 0.8117], ["Sc", 0.489, 0.3205, 0.9398], ["Sc", 0.1596, 0.1415, 0.942], ["Sc", 0.9777, 0.7992, 0.9344], ["O", 0.9983, 0.0167, 0.6435], ["O", 0.8811, 0.9786, 0.7483], ["Sc", 0.3824, 0.7298, 0.7569], ["O", 0.5038, 0.9329, 0.8582], ["N", 0.046, 0.2599, 0.7535], ["Sc", 0.5391, 0.2271, 0.674], ["O", 0.6636, 0.8499, 0.9618], ["O", 0.2983, 0.9919, 0.6865], ["O", 0.1578, 0.3128, 0.96], ["O", 0.8166, 0.3881, 0.8057], ["O", 0.0043, 0.5384, 0.8464], ["Sc", 0.1564, 0.3908, 0.7163], ["Si", 0.2604, 0.9602, 0.8872], ["Sc", 0.8892, 0.2431, 0.7806], ["O", 0.7111, 0.8578, 0.8584], ["O", 0.5578, 0.2543, 0.9044], ["O", 0.9854, 0.9847, 0.8618], ["Sc", 0.9856, 0.6956, 0.8667]]}, "definitions": "The barrier for holes is the channel's valence edge less the insulator's, and that for electrons is the insulator's conduction edge less the channel's. By our own rule, the glass's valence edge passes over one filled level for every 20 anions, which in oxides usually puts it 0.2 to 0.7 eV under the highest, and with nitrogen can put it further. Its conduction edge passes over up to as many empty levels that are spread over fewer than ten atoms.", "run_times": ["r²SCAN and HSE06 on the channel's crystal (4 atoms): 11 s on 16 vCPUs (Intel Xeon).", "melt, quench and vibrations of the glass with PET-MAD, 6 runs (110 atoms): 1,286 to 1,954 s each on 4 vCPUs (AMD EPYC, Intel Xeon).", "r²SCAN relaxation of the glass in the DFT code, 6 runs (110 atoms): 197 to 553 s each on 16 vCPUs (Intel Xeon).", "levels of the glass in the DFT code, once with HSE06 and twice with dielectric-dependent PBE0, 6 runs (110 atoms): 325 to 717 s each on 16 vCPUs (Intel Xeon).", "melt and quench of the insulator on the channel with PET-MAD, 10 runs (295 atoms): 1,172 to 1,788 s each on 16 vCPUs (AMD EPYC).", "r²SCAN relaxation of the stack in the DFT code, 10 runs (385 atoms): 402 to 968 s each on 16 vCPUs (Intel Xeon)."]}